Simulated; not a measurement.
{"formula": "AgInSeS", "space_group": "Cc", "property": "lattice thermal conductivity", "of": {"temperature_K": 600}, "method": {"name": "the phonons' Boltzmann equation with three-phonon, four-phonon and isotope scattering, and wave-like tunnelling between branches, on forces from r²SCAN+rVV10", "program": "The DFT code, phono3py 4.13 and FourPhonon 1.3, with our own scripts for the force constants", "known_error": "In our tests near 300 K, some in PBEsol, crystals that were too anharmonic for this method or had imaginary modes came out at 0.3 to 4 times the measured value."}, "notes": ["Se and S are ordered here on sites with like surroundings, over which a real sample may mix them at random. The conductivity is the ordered model's. Scattering by disorder is left out, so the disordered alloy's may be several times lower, above all where it mixes unlike masses.", "Wavevectors q are in the reciprocal axes of the conventional cell.", "The remaining notes are on the crystal's structure and ground state.", "r²SCAN+rVV10 puts Cu's and Ag's filled d levels too high, so such a compound's gap is typically 0.6 to 1.1 eV too narrow, and can close."], "caution": "Some of these results are doubtful; see the notes after them.", "structure": {"cell": {"a": 8.453, "b": 8.481, "c": 7.111, "beta": 126.01}, "sites": [["Ag", "4a", 0, 0.1519, 0], ["In", "4a", 0.0113, 0.3753, 0.504], ["Se", "4a", 0.1328, 0.1187, 0.746], ["S", "4a", 0.1329, 0.3884, 0.2602]], "relaxed_in": "r²SCAN+rVV10", "starting_structure": "a calculated one from the Open Quantum Materials Database"}, "values": {"conductivity_W_per_m_K": null}, "ground_state": {"method": "r²SCAN+rVV10", "program": "dft", "energy_above_hull_meV_per_atom": 5, "magnetic_order": "none"}, "notes_on_the_results": {"notes": ["The conductivity isn't settled, since in displacements as large as thermal motion's at 600 K the cubic forces are 32.3% of the harmonic ones, and we trust force constants of the lattice at rest only up to 30%. The fitted force constants give no imaginary phonon.", "Its phonons' widths are on average 16.3% of their frequencies, counting none as over 100%, where we trust this perturbation theory only up to 8%. Without four-phonon scattering, whose calculated rates are unsure once they are so high, the mean width would be 6.7%. The solution itself came to 0.31 W/(m K), as a mean over directions. That and the figures below may be far off, and count as no values. In our tests, crystals that were too anharmonic mostly came out at 0.4 to 0.9 times their measured conductivities, but CuI at 4 times. The force constants were fitted to the forces in 178 randomly displaced supercells, with Born charges found by perturbation theory with r²SCAN.", "By direction, the solution came to 0.30 W/(m K) along a, 0.29 along b and 0.34 along c.", "The heat capacity is 1.58 MJ/(m³ K). In displacements as large as classical thermal motion's, the cubic forces are 32% of the harmonic ones. The strongest bonds set that figure, which says little of a loosely held atom. Over all the modes, most of which carry little heat, the phonons' widths are on average 16.3% of their frequencies, and would be 6.7% without four-phonon scattering. Four-phonon collisions make 53% of the scattering of those that carry the heat.", "Half of the heat is carried by phonons below 38 cm⁻¹, and nine tenths below 127, in a spectrum that reaches 333 and whose widest gap runs from 235 to 274. Half is carried by free paths of over 0.96 nm, in modes that hold 3.0% of the heat capacity. Half is carried by phonons that are faster than 1.2 km/s, and half by those that live longer than 0.86 ps. These medians follow whichever modes still carry the heat, so more scattering can raise them.", "By frequency, in steps of 25 cm⁻¹ from zero, the shares of the heat are 38, 23, 14, 12, 3, 2, 0, 2 and 4%, with 3% above 225. By branch, counted from the lowest at each wavevector, the first 6 carry 20, 19, 6, 6, 6 and 5%, and the other 18 together 38%.", "These are the 8 modes with the largest shares of the heat on this mesh of 1,458 wavevectors, each with its number of equivalent wavevectors, its frequency, speed and lifetime, and their joint share: branch 2 at q = (1/9, 0, 0), ×2, 8 cm⁻¹, 1.4 km/s, 26 ps, 2.3%; branch 1 at q = (1/9, 1/9, −1/9), ×4, 9 cm⁻¹, 1.6 km/s, 12 ps, 2.2%; branch 2 at q = (0, 1/9, 1/9), ×4, 12 cm⁻¹, 2.0 km/s, 7.3 ps, 2.0%; branch 1 at q = (1/9, 0, −1/9), ×2, 7 cm⁻¹, 1.3 km/s, 25 ps, 1.8%; branch 1 at q = (1/9, 1/9, 0), ×4, 10 cm⁻¹, 1.7 km/s, 8.3 ps, 1.7%; branch 2 at q = (1/9, 1/9, 0), ×4, 12 cm⁻¹, 1.6 km/s, 8.0 ps, 1.5%; branch 2 at q = (1/9, 1/9, −1/9), ×4, 14 cm⁻¹, 2.0 km/s, 5.1 ps, 1.4%; branch 2 at q = (1/9, 0, −1/9), ×2, 8 cm⁻¹, 1.5 km/s, 14 ps, 1.3%. The modes nearest Γ also stand for the longer waves that the mesh misses, so their shares, and those of the lowest frequencies, depend on the mesh. The four-phonon rates are sampled at random, so the lifetime and share of a mode that is scattered mostly that way can be far off.", "It would be 75% higher without four-phonon scattering, the same with one isotope of each element, and the same by relaxation times, which treat every collision as resisting the flow. Tunnelling between modes gives 59% of it, or 0.18 W/(m K), which is left out of the shares of the heat above. Our own correction for the longest sound waves, which phono3py's mesh samples poorly, gives 4% of the conductivity. In grains of 100 nm, whose walls scatter every phonon, it is 0.30 W/(m K), or 97% as much. Of the heat in those grains, tunnelling aside, half is carried below 40 cm⁻¹ and nine tenths below 130, and the lowest three branches carry 42%. With the bulk crystal's tunnelling, the conductivity within such a grain is 0.30 W/(m K) along a, 0.28 along b and 0.33 along c. Tunnelling isn't calculated again for the mean values without four-phonon scattering, with one isotope of each element and in grains, but is held at 0.18 W/(m K).", "By the fitted force constants, the lowest optical mode at Γ is 21 cm⁻¹, with 71% of its kinetic energy on Ag and 15% on Se; and the lowest mode of the waves that double the cell, at q = (1/2, 1/2, 1/2), is 24 cm⁻¹, with 54% of its kinetic energy on Ag, 23% on Se and 20% on In. Under 40 cm⁻¹ the fit can be off by tens of cm⁻¹, and can hide a weak instability.", "At 600 K its phonons are strongly damped. Heat then also shifts their frequencies, which is left out, and can change the value by a third or more.", "A separate calculation of its harmonic spectrum, by frozen waves, found no imaginary mode at its own wavevectors."]}, "run_times": {"this_property": ["Drawing of randomly displaced supercells: 1 s on 4 vCPUs (Intel Xeon).", "r²SCAN+rVV10 single point, 136 runs: from 7 s (40 atoms, 6 k-points) to 28 s (40 atoms, 2×2×2 k-mesh) on 16 vCPUs, summing to 30 min.", "r²SCAN+rVV10 single point, 46 runs (24 atoms): from 23 s (9 k-points) to 65 s (12 k-points) on 4 vCPUs, summing to 25 min.", "r²SCAN DFPT permittivity and Born charges with their ground state (8 atoms, 200 k-points, further k-points of its own for the field's response): 95 s on 16 vCPUs (AMD EPYC).", "phono3py and FourPhonon, phonon Boltzmann transport with three-phonon scattering and randomly sampled four-phonon processes, after a fit of force constants to given forces (8 atoms, 1,458 three-phonon q-points): 4.5 min on 16 vCPUs (AMD EPYC).", "Together these used 11 vCPU-hours."]}}